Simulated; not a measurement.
{"property": "capture of carriers at a defect's level", "host": "β-Ga₂O₃", "formula": "Ga2O3", "space_group": "C2/m", "defect": "Be on a site of Ga next to S on a site of O", "symbol": "Be_Ga–S_O", "level": "(+2/+1)", "lies_on": "site 1 of Ga's 2 kinds (4 O at a mean 1.84 Å in the crystal) and site 1 of O's 3 kinds (3 Ga at a mean 1.91 Å in the crystal)", "series": ["Capture at the levels of Be_Ga–S_O in β-Ga₂O₃", "Capture at the (+2/+1) level of Be_Ga in β-Ga₂O₃, alone and with a neighbouring defect", "Capture at the (+2/+1) level of S_O in β-Ga₂O₃, alone and with a neighbouring defect"], "method": "Every value is calculated by DFT, and not measured, in our plane-wave PAW DFT code. Each is under its method's name: the screened hybrid HSE06; DD-r²SCAN, which is r²SCAN with a share of 1/ε∞ = 0.265 of unscreened exact exchange; the middle-range hybrid HISS; or plain r²SCAN, whose gap is too narrow. The cell has 170 sites, on r²SCAN's lattice, with one mean-value k-point and smooth cutoffs centred on 510 eV (HSE06 and HISS) and 540 eV (DD-r²SCAN and r²SCAN). Each charge's start came from a search of many sites, shapes and spins in r²SCAN and HSE06, on an earlier build. HSE06 relaxed those starts. To find two states that a downhill path joins, one charge's structure is then given the other charge and relaxed. Each method relaxed both states at those spins, and followed each along the line through the minima, with closed shells kept unpolarised. Lower electronic states were searched for at both minima's structures, and not at the other points. The points take a looser SCF tolerance than the default, which moved a test's energy by under 0.2 meV. Where the carrier leaves its orbital on the defect, the difference of the two curves is extended as a straight line. Levels have Kumagai and Oba's correction (Phys. Rev. B 89, 195205), and count from that method's own band edges. The ions beyond the cell are added, as a second vibration that a point charge displaces, to the relaxation energies, Huang–Rhys factors, light, barriers and cross-sections. Cross-sections follow Alkauskas, Yan and Van de Walle (Phys. Rev. B 90, 075202), on each method's anharmonic curves. All take HSE06's electron–phonon coupling with the bands within 26 meV of the edge, uncorrected for the cell's charge, and a point charge's Sommerfeld factor at HSE06's harmonic mean mass. That analysis is by our own code. There is no spin–orbit coupling, dispersion term, vibrational entropy or narrowing of the gap by vibrations.", "lab_check": {"result": "This kind missed most of the marks that were set before it was compared with measurements. Only its levels passed. The figures are HSE06's, mostly for Si, Ge and GaN, and no gate oxide or silicon nitride was checked.", "levels": "Passed in HSE06 and DD-r²SCAN, and missed in the other two. 55 of 57 were found, and missed by 0.13 eV on average (10% of the gap), and by up to 0.67. DD-r²SCAN's missed by 0.13, HISS's by 0.18 and r²SCAN's by 0.28. Differences within a host missed by 0.14 eV, which is 90% of their mean size, though those over 0.2 eV had the right sign in 93% of pairs. The only three in oxides (Ga₂O₃ and ZnO) were all about 0.4 eV too shallow (34 to 71% of their depth). HSE06's gaps of GaN and AlN are 8% too narrow, and the other hybrids' 5 to 16% too wide. Oxides' gaps may be further off.", "relaxation_energies": "Missed. 20 were too large by 0.17 eV on average (53% of the measured mean), as an offset and not a factor, and the other hybrids' were larger still. In GaN about 0.07 eV of that comes from how the measured ones are defined. Changes within a host were good to 28%, and those over 0.1 eV had the right sign in 96% of pairs. Ten phonon energies were 37% too low, largely as they leave out the ions beyond the cell.", "light": "Missed. All 16 energies were too low, by 0.45 eV on average (17%; DD-r²SCAN's missed by 12% and HISS's by 11%) and by up to 1.3 in ZnO, though changes over 0.2 eV within a host all had the right sign. Ten widths in GaN were within 11% on average, but their order was unreliable.", "cross_sections": "Missed badly. 30 of 44 got a value. The 16 that release under three times their relaxation energy were off by a median factor of 10, and by up to 10⁵. The other 14 were off by a median factor of about 6,000, and by up to 10¹⁰ or more, nearly all too low, as were all 7 at attractive centres.", "barriers": "Missed. The cross-sections' own had a value for only 11, which missed by 0.02 eV on average, or as much as their size. Of the 16 classical barriers on the curves, 8 were under 0.1 eV, and the rest were 0.12 to 2.3 eV. So a high barrier or a small cross-section here doesn't show that the real capture is slow."}, "known_error": "A random sample, of 69 levels of 25 defects, was repeated in HSE06 in a cell about twice as large, at one k-point. In gaps over 2 eV the levels moved by 0.3% of the gap on average, the relaxation energies by 1.5% of their mean and the barriers by 5% of theirs. In narrower gaps those were 1.3%, 7% and 27%, the last mostly in a few cases. Cross-sections typically moved under twofold, but at worst by over 10⁵ (in Ge). By the later, fuller set of those repeats, about one in nine distances between the minima, and one in seven Huang–Rhys factors, moved by 10% or more. Searching 26 crossings in all coordinates changed their barriers by about 20% of their mean, and lowered 5 by over 0.1 eV. In a small cell, VASP's HSE06 repeated 172 sums of the two relaxation energies to 0.3% of their mean in the wider gaps, and to 0.5% in the narrower. In one more it ended in another electronic state, and was 55% higher. A barrier that rests on an extended curve is rough. Searching 61 defects again, with three times the random moves, found a lower state at 7 of their 183 stable charges (4%).", "definitions": "Q is the mass-weighted distance along the straight line from the higher charge's minimum (x = 0) to the lower's (x = 1). A charge's relaxation energy is its energy at the other's structure above its own minimum. Its phonon energy is from the cell's curvature along Q about that minimum, and its Huang–Rhys factor counts the phonons in its relaxation. A barrier on the curves is the least classical energy at which the two states meet, with the carrier at its band's edge. Tunnelling or a crossing off the line can make a real activation energy far lower, and a repulsive centre's field adds to it. Marcus's is (released − λ)²/4λ, for the mean relaxation energy λ, where the two are within twofold. A capture is inverted if it releases more than the final charge's relaxation energy. Light's energies are vertical ones, between the level and that band's edge. They're given where they lie in the gap and both charges keep the carrier on the defect, and don't show that it glows. A width is at half height, for a Gaussian. It takes one vibration along the line for all those in the cell, and so is narrower than they would give wherever soft and stiff ones both take part. A cross-section is for direct capture by many phonons alone, into one final structure, and is the coefficient over √(3kT/m), with the density-of-states mass. It leaves out capture through excited or hydrogen-like states, other vibrations, Auger capture and light, so a real one can be far larger. The carrier is taken to be in its band, though many oxides trap holes by themselves. A host's atom between the sites, with an empty site beside it, has sometimes just swung aside by about 1 Å, with its bonds whole. A small v is a vacancy.", "notes_with_values_in_HSE06_unless_they_name_another_method": ["In this host HSE06 traps a hole with no defect, about 0.24 eV from its band's edge. So a defect binds one only by as much as its level is deeper than that.", "Some of these results are doubtful; see the notes after them."], "band_gap_eV": {"HSE06": 4.21, "DD-r²SCAN": 5.54, "HISS": 5.39, "r²SCAN": 3.02}, "level_above_valence_band_eV": {"HSE06": 1.18, "DD-r²SCAN": 1.87, "HISS": 1.77, "r²SCAN": 0.43}, "distance_between_the_minima_u½Å": {"HSE06": 2.39, "DD-r²SCAN": 2.48, "HISS": 2.57, "r²SCAN": 2.21}, "longest_move_of_an_atom_Å": {"HSE06": 0.15, "DD-r²SCAN": 0.16, "HISS": 0.16, "r²SCAN": 0.13}, "part_of_each_relaxation_energy_from_ions_beyond_the_cell_eV": 0.3, "states": [{"charge": 2, "net_spin_μB": 1, "structure_in_HSE06": "One Be lies 0.59 Å from a 4-fold site of Ga, with 3 O at 1.57 to 1.62 Å and 1 S at 2.19 Å. One S lies 0.77 Å from a 3-fold site of O, with 1 O at 1.59 Å, 1 Be at 2.19 Å and 1 Ga at 2.45 Å. Those two atoms are 2.19 Å apart. Of the host's other atoms, these have drawn apart: Ga–O from 1.94 to 2.97 Å.", "relaxation_is_a_rough_one_from_an_extended_curve_in": "r²SCAN", "relaxation_energy_eV": {"HSE06": 1.07, "DD-r²SCAN": 1.18, "HISS": 1.24, "r²SCAN": 0.87}, "phonon_energy_meV": {"HSE06": 35, "DD-r²SCAN": 35, "HISS": 35, "r²SCAN": 33}, "Huang_Rhys_factor": {"HSE06": 26.0, "DD-r²SCAN": 29.0, "HISS": 31.0, "r²SCAN": 21.0}}, {"charge": 1, "net_spin_μB": 0, "structure_in_HSE06": "One Be lies 0.50 Å from a 4-fold site of Ga, with 3 O at 1.60 to 1.65 Å and 1 S at 2.14 Å. One S lies 0.63 Å from a 3-fold site of O, with 1 O at 1.69 Å, 1 Be at 2.14 Å and 2 Ga at 2.34 to 2.63 Å. Those two atoms are 2.14 Å apart. Of the host's other atoms, these have drawn apart: Ga–O from 1.94 to 3.00 Å.", "relaxation_energy_eV": {"HSE06": 1.18, "DD-r²SCAN": 1.25, "HISS": 1.3, "r²SCAN": 1.04}, "phonon_energy_meV": {"HSE06": 36, "DD-r²SCAN": 37, "HISS": 36, "r²SCAN": 36}, "Huang_Rhys_factor": {"HSE06": 28.0, "DD-r²SCAN": 30.0, "HISS": 31.0, "r²SCAN": 24.0}}], "electron_capture": {"reaction": "Be_Ga–S_O(+2) + e⁻ → Be_Ga–S_O(+1)", "centre": "attractive", "energy_released_eV": {"HSE06": 3.03, "DD-r²SCAN": 3.67, "HISS": 3.62, "r²SCAN": 2.6}, "Marcus's_barrier_eV": {"HSE06": 0.81, "DD-r²SCAN": 1.23, "HISS": 1.09, "r²SCAN": 0.7}, "emitted_light_eV": {"HSE06": 1.85, "DD-r²SCAN": 2.41, "HISS": 2.33, "r²SCAN": 1.55}, "its_width_at_0_K_eV": {"HSE06": 0.55, "DD-r²SCAN": 0.57, "HISS": 0.57, "r²SCAN": 0.54}, "absorbed_light_that_frees_the_carrier_eV": {"HSE06": 4.1, "DD-r²SCAN": 4.85, "HISS": 4.86}, "doubts_on_the_cross_section": "An attractive centre often captures much faster through its hydrogen-like states.", "direct_multiphonon_cross_section_at_300_K_cm²": {"HSE06": 1.6e-22, "DD-r²SCAN": "under 1e-24", "HISS": "under 1e-24", "r²SCAN": 8.2e-21}, "in_HSE06": {"coupling_eV_per_u½Å": 0.0041, "coupling_taken_at": "Be_Ga–S_O(+1)", "Sommerfeld_factor_at_300_K": 15.0, "coefficient_at_300_K_cm³_per_s": 3.6e-15, "cross_section_cm²": {"150 K": 1.6e-23, "450 K": 1.9e-21}, "its_activation_energy_near_300_K_eV": 0.14}}, "hole_capture": {"reaction": "Be_Ga–S_O(+1) + h⁺ → Be_Ga–S_O(+2)", "centre": "repulsive", "energy_released_eV": {"HSE06": 1.18, "DD-r²SCAN": 1.87, "HISS": 1.77, "r²SCAN": 0.43}, "barrier_on_the_curves_eV": {"HSE06": 0.0, "HISS": 0.06, "r²SCAN": 0.07}, "Marcus's_barrier_eV": {"HSE06": 0.0, "DD-r²SCAN": 0.09, "HISS": 0.05, "r²SCAN": 0.07}, "emitted_light_eV": {"HSE06": 0.11, "DD-r²SCAN": 0.7, "HISS": 0.53}, "its_width_at_0_K_eV": {"DD-r²SCAN": 0.53}, "absorbed_light_that_frees_the_carrier_eV": {"HSE06": 2.36, "DD-r²SCAN": 3.13, "HISS": 3.06, "r²SCAN": 1.47}, "doubts_on_the_cross_section": "A point charge overstates the repulsion of so heavy or weakly screened a carrier.", "direct_multiphonon_cross_section_at_300_K_cm²": {"HSE06": 7.1e-20, "DD-r²SCAN": 4e-21, "HISS": 1.7e-20, "r²SCAN": 5.8e-21}, "its_range_among_the_hybrids_in_decades": 1.2, "in_HSE06": {"coupling_eV_per_u½Å": 0.014, "coupling_taken_at": "Be_Ga–S_O(+2)", "Sommerfeld_factor_at_300_K": 1.4e-05, "coefficient_at_300_K_cm³_per_s": 4.3e-13, "cross_section_cm²": {"150 K": 2.6e-21, "450 K": 3.1e-19}, "its_activation_energy_near_300_K_eV": 0.1}}, "agreement_between_methods": {"the_level_lies": {"in the gap's lower half": "HSE06, DD-r²SCAN, HISS and r²SCAN"}, "the_lower_barrier_on_the_curves_is": {"the hole's": "HSE06, DD-r²SCAN, HISS and r²SCAN"}, "the_electron's_capture_is": {"inverted": "HSE06, DD-r²SCAN, HISS and r²SCAN"}, "the_hole's_capture_is": {"inverted": "HSE06, DD-r²SCAN and HISS", "not inverted": "r²SCAN"}, "range_of_λ_among_the_hybrids_as_percent_of_its_mean": 12}, "atoms_in_HSE06": {"orbital_that_takes_the_carrier": "By Löwdin's projections at x = 0.5 and one k-point, which can make like atoms differ, it has 53% on S1 (mostly p), 14% on O2 (mostly p) and 10% on O3 (mostly p), and 2% on the half of the atoms that is furthest from the defect.", "bonds_and_near_distances_that_change_most_Å_from_+2_to_+1": ["Ga2–S1 2.887 → 2.634", "Ga4–O2 2.272 → 2.136", "O5–Ga5 2.195 → 2.070", "Ga1–S1 2.451 → 2.344", "O2–S1 1.588 → 1.689", "Ga3–O2 1.996 → 1.929"], "columns": "atom | place at x = 0, in Å from the defect's middle | move to x = 1, in Å | moments at x = 0 and 1, in μB | Bader charges likewise", "nearest_atoms": ["Be1 | 0.54 0.17 0.94 | 0.01 -0.05 -0.11 | 0.01 0.00 | 1.74 1.74", "S1 | -0.54 -0.17 -0.94 | 0.06 0.10 -0.09 | 0.54 0.00 | 0.48 -0.10", "O1 | 1.34 1.50 0.70 | 0.01 -0.01 -0.01 | 0.00 0.00 | -1.46 -1.45", "O2 | -1.94 -0.87 -0.63 | -0.02 0.07 0.00 | 0.16 0.00 | -1.27 -1.24", "O3 | 1.33 -1.21 0.71 | 0.06 -0.04 0.07 | 0.10 0.00 | -1.41 -1.45", "O4 | -0.85 0.17 1.76 | 0.02 -0.01 -0.03 | 0.00 0.00 | -1.46 -1.45", "Ga1 | 0.38 -1.51 -2.77 | -0.03 0.01 0.09 | 0.01 0.00 | 1.98 1.96", "Ga2 | 0.36 1.83 -2.82 | -0.08 -0.04 0.08 | 0.02 0.00 | 2.00 1.99", "Ga3 | -2.98 -1.32 -2.27 | 0.03 0.03 0.07 | 0.01 0.00 | 1.98 1.98", "O5 | -1.55 1.62 -3.23 | -0.06 0.07 -0.07 | 0.03 0.00 | -1.33 -1.35", "Ga4 | -2.79 0.30 1.12 | 0.05 -0.01 -0.09 | 0.00 0.00 | 2.04 2.04", "Ga5 | -1.44 3.22 -4.73 | -0.01 -0.02 0.01 | 0.00 0.00 | 2.05 2.05"]}, "curves_in_HSE06": {"columns": "x | Q in u½Å | the cell's energy in eV above its own minimum, of Be_Ga–S_O(+2) | of Be_Ga–S_O(+1). Brackets mark a point that the curve leaves out, as one charge's electrons are changing their state there or before it, and a dash one that wasn't obtained.", "points": ["-1.74 | -4.16 | 2.603 | (6.119)", "-1.28 | -3.07 | 1.404 | 4.433", "-0.85 | -2.03 | 0.605 | 2.936", "-0.42 | -1.00 | 0.144 | 1.744", "0.00 | 0.00 | 0.000 | 0.878", "0.25 | 0.60 | 0.051 | 0.497", "0.50 | 1.20 | 0.201 | 0.222", "0.75 | 1.79 | 0.445 | 0.056", "1.00 | 2.39 | 0.776 | 0.000", "1.40 | 3.34 | 1.430 | 0.143", "1.81 | 4.32 | (2.088) | 0.606", "2.22 | 5.31 | – | 1.409", "2.64 | 6.32 | – | 2.613"]}, "host_crystal": {"primitive_cell_Å": ["0.0000 3.0398 0.0000", "-1.3888 0.0000 5.6410", "6.1283 -1.5199 0.0022"], "supercell_matrix": [[-2, -2, -1], [-4, 1, 0], [1, -1, -2]], "nearest_image_Å": 12.6, "means_over_directions_in_r²SCAN": {"optical_permittivity": 3.78, "static_permittivity": 11.0, "mean_longitudinal_optical_phonon_meV": 80}, "masses_of_one_band_and_valley_in_HSE06": {"electron": {"density_of_states": 0.27, "harmonic_mean": 0.27}, "hole": {"density_of_states": 3.7, "harmonic_mean": 3.6}}}, "notes_on_the_results": {"notes_with_values_in_HSE06_unless_they_name_another_method": ["Be_Ga–S_O(+2) is never the lowest charge (a negative U), by at least 0.62 eV: +3 and +1 are equal at 1.80 eV from the valence band's edge, though their lowest states and its own aren't all on one kind of site."]}, "run_times": ["HSE06 relaxation and search for lower electronic states in our DFT code, 3 runs (170 atoms): 23 to 25 s each on one H100.", "HSE06 in our DFT code: both charges' relaxations, the points of both curves, and the searches for lower electronic states (170 atoms): 206 s on one H100.", "HSE06 relaxation of the perfect supercell, and band edges in the primitive cell, in our DFT code (170 atoms): 19 s on one H200.", "HSE06 electron–phonon couplings with the band edges in our DFT code (170 atoms): 173 s on one H100.", "DD-r²SCAN in our DFT code: both charges' relaxations, the points of both curves, and the searches for lower electronic states (170 atoms): 276 s on one H100.", "DD-r²SCAN relaxation of the perfect supercell, and band edges in the primitive cell, in our DFT code (170 atoms): 17 s on one H200.", "HISS in our DFT code: both charges' relaxations, the points of both curves, and the searches for lower electronic states (170 atoms): 311 s on one H100.", "HISS relaxation of the perfect supercell, and band edges in the primitive cell, in our DFT code (170 atoms): 51 s on one H200.", "r²SCAN in our DFT code: both charges' relaxations, the points of both curves, and the searches for lower electronic states (170 atoms): 953 s on 32 vCPUs (Intel Xeon 6975P-C).", "r²SCAN relaxation of the perfect supercell, and band edges in the primitive cell, in our DFT code (170 atoms): 20 s on 32 vCPUs (AMD EPYC)."]}